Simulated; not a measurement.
{"formula": "Ba2Pd6AuGe", "space_group": "C2/m", "property": "plasma frequency and Fermi velocity", "method": {"name": "r²SCAN", "program": "The DFT code and BoltzTraP2 26.3.1", "known_error": "In our tests on 28 metals, its plasma frequencies missed the measured ones by 13% in the median and were mostly too high, most of all in the magnets Fe and FeSn, at 1.7 and 2.6 times the measured."}, "notes": ["BoltzTraP2 interpolated the bands from 699 irreducible k-points. The sums over the Fermi surface are at 300 K, without spin–orbit coupling. The plasma frequency is Drude's, unscreened. All electrons are taken to have one mean free path λ, which isn't calculated. Correlations that make electrons heavier are left out."], "values": {"plasma_frequency_eV": 3.2, "rms_fermi_velocity_1e5_m_per_s": 5.28, "resistivity_times_mean_free_path_1e-16_ohm_m2": 26.1, "lowest_plasma_frequency_eV": 2.7, "highest_plasma_frequency_eV": 3.7, "resistivity_times_mean_free_path_along_best_axis_1e-16_ohm_m2": 19.4, "resistivity_times_mean_free_path_along_worst_axis_1e-16_ohm_m2": 35.9}, "structure": {"cell": {"a": 12.164, "b": 5.55, "c": 8.686, "beta": 130.93}, "sites": [["Ba", "4i", 0.2649, 0, 0.8074], ["Pd", "4i", 0.2519, 0, 0.4012], ["Pd", "8j", 0.0144, 0.2461, 0.284], ["Au", "2a", 0, 0, 0], ["Ge", "2d", 0, 0.5, 0.5]], "relaxed_in": "r²SCAN", "starting_structure": "a calculated one from the Alexandria database"}, "ground_state": {"method": "r²SCAN", "program": "dft", "energy_above_hull_meV_per_atom": 28, "magnetic_order": "none"}, "notes_on_the_results": {"notes": ["The plasma frequency is 3.70 eV along c, 3.13 along b and 2.70 normal to the bc plane, with a root mean square of 3.20. On their own k-mesh, these sums have 0.31 states per eV and atom at the Fermi level.", "The resistivity times λ is 19.4 × 10⁻¹⁶ Ω m² at 3° from c, 28.0 along b and 35.9 at 3° from the normal to the bc plane, with a harmonic mean of 26.1."]}, "run_times": {"this_property": ["r²SCAN single point with band energies, 5 runs (10 atoms, 240 k-points): from 16 s (bands at 106 k-points) to 31 s (bands at 699 k-points) on 16 vCPUs (AMD EPYC), summing to 2.2 min.", "BoltzTraP2, band interpolation and Boltzmann transport, 3 runs (10 atoms, 4 bands): from 2 s (106 irreducible k-points) to 6 s (699 irreducible k-points) on 4 vCPUs (AMD EPYC), summing to 11 s.", "Together these used 36 vCPU-minutes."]}}